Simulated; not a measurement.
{"material": "amorphous Ge₃₂Si₂₉Te₃₉", "family": "selector and phase-change alloys", "design": {"base": "Si", "second": "Ge", "second_percent": 32, "third": "Te", "third_percent": 39, "fourth": null, "fourth_percent": 0}, "nominal_atomic_percent": {"Ge": 32.0, "Si": 29.0, "Te": 39.0}, "method": "One cell of this glass, which learned potentials quenched from the melt and DFT then relaxed. One cell's values scatter about the glass's. The melts were cooled under a load, which was chosen to bring six trial glasses near their measured densities. So fast a quench leaves more disorder than a real glass has, and the composition may really crystallise or unmix. VASP then calculated the cells in r²SCAN+rVV10 at one k-point, without spin. A cell counts as relaxed if no force is over 0.15 eV/Å. A learned potential proposes how the ions follow a strain or a field, and directions in which it slides are pinned. That can leave one cell's modulus a fifth too high. The moduli are Voigt's averages, an upper bound. Neighbours are counted within 0.4 Å of the sum of their covalent radii but not across four-membered rings, and their means are over the atoms. The mean bond length averages each kind of bond's median. The formation energy is from the elements' crystals and molecules, whose runs had their own cutoff and k-meshes, with no correction. The electrons' responses are plain r²SCAN's. The spectrum is of independent electrons on a finer mesh, with the empty bands raised by HSE06's shift. Tauc's line is fitted where α is 100,000 to 400,000 per cm. The index is at 1550 nm, from that spectrum alone. The index leaves out the defects' absorption, below the Tauc gap or under 0.25 eV in r²SCAN. A nearly gapless cell's index can be a fifth from the others'.", "check_against_measurements": {"summary": "Against measurements on chalcogenide films and glasses, this method's mean error, and its root-mean-square error in a change, were: density 3% low and 4% (32 cases, and 1 with no value); Young's modulus 14% low and 20% (32 cases); index 7% high and 11% (18 cases); dielectric constant κ 4% high and 24% (8 cases, and 2 with no value); Tauc gap 22% low and 29% (27 cases). Over amorphous materials of all sorts, they were 1% high and 2% for 50 bond lengths, and 1% high and 13% for 53 coordination numbers. Between like materials the Tauc gap did no better than predicting no change. There were too few cases to judge dielectric constant κ. No formation energy or thermal conductivity was compared.", "properties": {"density": {"bar": "met", "least_change_taken_as_resolved": "10%"}, "Young's modulus": {"bar": "missed, with an error in a change of 20%, against a bar of 13% and 44% for predicting no change", "least_change_taken_as_resolved": "22%"}, "refractive index": {"bar": "missed, with an error in a change of 11%, against a bar of 3.5% and 22% for predicting no change", "least_change_taken_as_resolved": "13%"}, "mean bond length": {"bar": "missed, with an error in a change of 2.7% among films, against a bar of 2% and 22% for predicting no change", "least_change_taken_as_resolved": "4%"}, "mean coordination number": {"bar": "missed, with an error in a change of 13% (15% among films), against a bar of 10% and 69% for predicting no change", "least_change_taken_as_resolved": "17%"}}, "failed": {"Tauc gap, between like materials": "an error in a change of 29%, against a bar of 9% and 24% for predicting no change"}}, "atoms_in_the_cell": {"Ge": 32, "Si": 29, "Te": 39}, "density_g_per_cm3": 4.647, "youngs_modulus_gpa": 39.984, "mean_coordination": 3.24, "mean_bond_length_angstrom": 2.529, "formation_energy_ev_per_atom": 0.101, "bulk_modulus_gpa": 25.959, "shear_modulus_gpa": 16.08, "failures": [], "structure_from_the_learned_potential": {"cubic_cell_side_angstrom": 14.338, "positions_angstrom": {"Ge": [[11.0, 0.091, 9.256], [14.141, 3.14, 9.893], [1.398, 11.564, 3.599], [10.342, 10.83, 9.388], [3.481, 2.297, 7.05], [3.311, 4.247, 10.44], [14.201, 3.973, 5.635], [11.897, 1.571, 12.789], [4.973, 12.85, 2.748], [10.11, 9.357, 2.797], [9.795, 6.912, 11.524], [6.596, 9.159, 1.906], [7.538, 13.745, 10.613], [1.919, 7.435, 12.642], [9.112, 9.797, 6.043], [9.775, 6.205, 0.855], [14.259, 4.667, 0.964], [5.182, 5.517, 14.14], [1.504, 1.46, 3.821], [12.033, 12.157, 4.505], [11.628, 13.802, 11.566], [5.895, 2.816, 7.589], [14.152, 6.655, 11.555], [14.263, 12.386, 5.466], [2.797, 5.956, 3.222], [4.278, 9.169, 4.288], [1.163, 13.754, 2.436], [7.169, 8.482, 9.133], [6.161, 13.803, 12.741], [5.63, 6.529, 8.675], [10.064, 3.13, 12.857], [3.126, 11.742, 13.515]], "Si": [[7.686, 1.137, 7.683], [13.157, 5.112, 13.152], [13.751, 2.948, 12.278], [3.671, 11.487, 4.288], [3.374, 5.902, 5.559], [3.131, 8.2, 2.381], [8.691, 11.666, 10.906], [3.123, 5.294, 12.686], [3.394, 7.468, 8.758], [10.121, 13.104, 5.691], [6.953, 3.879, 11.348], [12.02, 0.975, 0.71], [13.554, 13.489, 0.992], [2.139, 4.318, 6.713], [13.473, 11.832, 7.677], [9.06, 3.189, 10.744], [8.9, 1.133, 9.67], [2.066, 3.985, 0.042], [5.568, 6.187, 6.293], [5.546, 4.25, 9.536], [2.144, 5.502, 8.772], [6.187, 8.242, 5.4], [14.235, 5.523, 9.332], [8.558, 2.55, 0.273], [12.477, 10.328, 10.441], [10.808, 5.349, 13.186], [3.345, 0.619, 5.236], [13.476, 12.354, 11.201], [11.122, 12.478, 7.797]], "Te": [[13.032, 5.91, 7.136], [2.543, 8.252, 6.274], [6.207, 2.293, 13.303], [3.392, 12.682, 6.464], [12.372, 8.534, 12.203], [2.309, 1.904, 9.582], [9.579, 0.494, 1.439], [8.289, 11.938, 4.483], [6.509, 13.337, 8.236], [11.751, 9.638, 5.189], [6.231, 9.991, 7.215], [12.777, 2.864, 2.183], [4.556, 8.247, 0.281], [0.245, 11.914, 13.455], [8.147, 4.434, 1.904], [1.395, 1.749, 13.375], [9.775, 8.411, 8.563], [11.487, 7.045, 2.569], [8.453, 7.662, 4.435], [10.121, 12.098, 12.945], [12.002, 11.693, 1.935], [3.914, 13.24, 11.476], [9.456, 1.244, 5.788], [5.662, 0.672, 4.059], [10.017, 5.109, 9.468], [12.264, 2.219, 8.373], [8.654, 8.572, 0.24], [6.843, 4.176, 5.555], [3.326, 13.869, 0.922], [13.708, 9.432, 8.458], [0.941, 9.448, 2.07], [3.714, 3.835, 1.995], [14.197, 0.646, 5.71], [0.581, 13.164, 9.319], [0.209, 5.859, 3.396], [2.994, 8.959, 10.718], [6.648, 11.75, 1.052], [6.853, 9.972, 11.286], [7.097, 6.214, 12.229]]}}, "structure_relaxed_by_dft": {"cubic_cell_side_angstrom": 14.26, "positions_angstrom": {"Ge": [[10.921, 0.072, 9.202], [14.074, 3.109, 9.834], [1.412, 11.485, 3.5], [10.29, 10.775, 9.334], [3.461, 2.282, 7.029], [3.304, 4.231, 10.385], [14.199, 3.865, 5.626], [11.824, 1.564, 12.715], [4.999, 12.784, 2.687], [10.126, 9.257, 2.793], [9.721, 6.864, 11.411], [6.629, 9.054, 1.909], [7.47, 13.659, 10.686], [1.905, 7.385, 12.532], [9.067, 9.812, 5.996], [9.763, 6.195, 0.828], [14.196, 4.587, 1.003], [5.233, 5.382, 14.106], [1.424, 1.529, 3.814], [11.973, 12.169, 4.423], [11.559, 13.746, 11.494], [5.842, 2.821, 7.552], [14.057, 6.656, 11.483], [14.228, 12.281, 5.394], [2.85, 5.884, 3.194], [4.292, 9.116, 4.25], [1.166, 13.718, 2.414], [7.203, 8.417, 9.049], [6.067, 13.741, 12.82], [5.637, 6.497, 8.632], [9.999, 3.127, 12.791], [3.113, 11.597, 13.457]], "Si": [[7.559, 1.115, 7.693], [13.108, 5.097, 13.104], [13.68, 2.943, 12.209], [3.694, 11.423, 4.214], [3.375, 5.875, 5.538], [3.156, 8.137, 2.321], [8.614, 11.568, 10.859], [3.138, 5.249, 12.619], [3.388, 7.466, 8.711], [10.051, 13.061, 5.643], [6.909, 3.888, 11.311], [11.933, 0.981, 0.717], [13.46, 13.448, 1.014], [2.151, 4.305, 6.703], [13.392, 11.72, 7.595], [8.993, 3.154, 10.678], [8.809, 1.099, 9.638], [2.086, 3.943, 0.055], [5.559, 6.163, 6.256], [5.54, 4.248, 9.495], [2.109, 5.51, 8.745], [6.187, 8.219, 5.397], [14.114, 5.501, 9.261], [8.461, 2.56, 0.249], [12.406, 10.3, 10.443], [10.759, 5.334, 13.065], [3.298, 0.654, 5.171], [13.424, 12.326, 11.155], [11.059, 12.411, 7.732]], "Te": [[12.96, 5.881, 7.029], [2.474, 8.218, 6.204], [6.075, 2.354, 13.276], [3.362, 12.615, 6.393], [12.31, 8.526, 12.202], [2.366, 1.851, 9.568], [9.461, 0.486, 1.403], [8.263, 11.917, 4.351], [6.173, 13.388, 8.408], [11.699, 9.633, 5.171], [6.179, 9.973, 7.216], [12.649, 2.836, 2.241], [4.589, 8.16, 0.225], [0.229, 11.858, 13.423], [8.12, 4.447, 1.902], [1.375, 1.714, 13.325], [9.818, 8.359, 8.45], [11.464, 6.946, 2.593], [8.45, 7.584, 4.465], [10.091, 11.982, 12.882], [11.88, 11.648, 1.891], [3.92, 13.077, 11.393], [9.341, 1.265, 5.796], [5.643, 0.713, 4.012], [9.803, 5.089, 9.341], [12.172, 2.228, 8.343], [8.686, 8.573, 0.193], [6.724, 4.112, 5.436], [3.336, 13.79, 0.854], [13.649, 9.359, 8.477], [0.958, 9.367, 1.963], [3.724, 3.698, 2.03], [14.108, 0.615, 5.733], [0.59, 13.078, 9.226], [0.26, 5.79, 3.444], [3.016, 8.974, 10.671], [6.672, 11.636, 1.026], [6.744, 9.898, 11.177], [7.014, 6.26, 12.129]]}}, "run_times": ["melt and quench on a learned NEP in LAMMPS, and an anneal on PET-MAD-S 1.6, 6 runs (100 atoms): 779 to 1,650 s each on 4 vCPUs (AMD EPYC, Intel Xeon).", "r²SCAN+rVV10 relaxation in VASP, 6 runs (100 atoms): 281 to 2,022 s each on 16 vCPUs (AMD EPYC, Intel Xeon).", "r²SCAN response to a field in VASP, 4 runs (100 atoms): 2,027 to 2,857 s each on 16 vCPUs (AMD EPYC, Intel Xeon).", "r²SCAN+rVV10 force constants in VASP, 4 runs (100 atoms): 460 to 792 s each on 16 vCPUs (AMD EPYC, Intel Xeon).", "r²SCAN+rVV10 elastic constants in VASP, 6 runs (100 atoms): 730 to 1,220 s each on 16 vCPUs (AMD EPYC, Intel Xeon).", "HSE06 levels in VASP, 4 runs (100 atoms): 141 to 367 s each on 16 vCPUs (AMD EPYC, Intel Xeon).", "r²SCAN optical spectrum in VASP, 4 runs (100 atoms): 382 to 717 s each on 16 vCPUs (AMD EPYC, Intel Xeon)."]}